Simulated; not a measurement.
{"formula": "Ba4BiAsCl2", "space_group": "P2/m", "property": "refractive index and optical absorption", "method": {"name": "r²SCAN+rVV10 by independent particles, moved to HSE06's gap, without excitons, local fields, phonons or spin–orbit coupling", "program": "dft", "known_error": "In our tests on 54 crystals with direct gaps over 1.2 eV, it missed the refractive index measured below the gap by 3% on average, while Abbe numbers were about a quarter too high, and absorption near the edge was often only half the measured."}, "notes": ["If p, d or f levels of Bi form a band edge, spin–orbit coupling mixes them, which can brighten a weak or forbidden transition, though not one that parity forbids, and can shrink the spread between polarisations.", "The onsets share the error of HSE06's gap. In our tests on 56 compounds of Tl, Pb or Bi, HSE06 without spin–orbit coupling missed the measured gap by 0.5 eV on average, and was usually too wide.", "The remaining notes are on the crystal's structure and ground state.", "The ground state's two gaps alone don't show whether spin–orbit coupling has inverted the bands.", "Without spin–orbit coupling, the gap in r²SCAN+rVV10 of a compound of Pb, Bi or Po can be far wider than the real one, as it is in PbTe and Bi₂Te₃.", "With spin–orbit coupling a gap in r²SCAN+rVV10 is usually too narrow, unless the bands are inverted, so it needn't be nearer the real one than the gap without."], "caution": "Some of these results are doubtful; see the notes after them.", "structure": {"cell": {"a": 7.873, "b": 4.872, "c": 8.469, "beta": 111.07}, "sites": [["Ba", "2m", 0.2402, 0, 0.737], ["Ba", "2n", 0.2443, 0.5, 0.2607], ["Bi", "1a", 0, 0, 0], ["As", "1f", 0, 0.5, 0.5], ["Cl", "1e", 0.5, 0.5, 0], ["Cl", "1g", 0.5, 0, 0.5]], "relaxed_in": "r²SCAN+rVV10", "starting_structure": "a calculated one from the Alexandria database"}, "values": {"refractive_index_at_long_wavelengths": 2.54, "electronic_permittivity": 6.46, "refractive_index_at_589_nm": 2.84, "refractive_index_at_589_nm_by_polarisation": {"along b": 2.66, "at 9° from c": 2.9, "nearly perpendicular to the bc plane": 2.97}, "birefringence_at_long_wavelengths": 0.03, "birefringence_at_589_nm": 0.304, "abbe_number": null, "onset_of_direct_absorption_at_1_per_μm_eV": 1.31, "onset_above_band_gap_eV": 0.11, "onset_of_direct_absorption_at_10_per_μm_eV": 1.94, "direct_absorption_at_589_nm_per_μm": 12, "efficiency_of_an_ideal_solar_cell_0.5_μm_thick_by_direct_absorption_percent": 29.6}, "ground_state": {"method": "r²SCAN+rVV10", "program": "dft", "energy_above_hull_meV_per_atom": 62, "magnetic_order": "none"}, "notes_on_the_results": {"notes": ["Every transition is moved up by 0.34 eV, which makes the least direct gap 1.20 eV, as in HSE06. That is also its band gap.", "The transition across r²SCAN+rVV10's least direct gap, at Γ, is weak: its Kane energy 2|p|²/m is 0.39 eV, as a mean over polarisations. The first transition at that point whose mean Kane energy is 1 eV or more lies 0.93 eV higher.", "Some polarisation reaches 1 per μm at 1.22 eV, and at 1.64 eV all of them do, a spread of 0.42 eV. The first polarisation lies along b and the last perpendicular to the bc plane, 90° apart.", "Up to 8 eV, the mean ε₂, smoothed by 0.1 eV, has a peak of 6.7 at 5.1 eV.", "Light of 589 nm lies above the direct gap, so the index there is the real part of a complex one, which we haven't tested and which can change fast with the wavelength. The mean index doesn't rise from 656 nm to 486, where it is 2.89 and 2.76, so it has no Abbe number.", "Sunlight (AM1.5G) offers 39.9 mA/cm² above the band gap of 1.20 eV, of which a film 500 nm thick on a mirror, with no reflection at its front, absorbs 35.6. With only the radiative loss of a perfect absorber with that gap, a film's efficiency would be 29.6%.", "Spin–orbit coupling, which is left out, narrows the least direct gap by 0.31 eV, and may move the onsets by as much. A solar cell's efficiency could be far from this one."]}, "run_times": {"this_property": ["HSE06 single point with band energies (8 atoms, 54 k-points, bands at 6 k-points): 50 s on 16 vCPUs (Intel Xeon).", "r²SCAN+rVV10 single point with independent-particle optics (8 atoms, 120 k-points, 114 bands, k·p interpolation between the k-points): 1.8 min on 4 vCPUs (Intel Xeon).", "r²SCAN+rVV10 single point with independent-particle optics (8 atoms, 120 k-points, 1 k-point for the optics, 35 empty bands): 62 s on 4 vCPUs (Intel Xeon).", "Together these used 24 vCPU-minutes."]}}